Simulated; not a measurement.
{"formula": "Li3SbS3", "space_group": "Pna2_1", "property": "spin–orbit splittings at the band edges", "method": {"name": "r²SCAN with spin–orbit coupling", "program": "dft", "known_error": "In our tests on 11 semiconductors with no atom heavier than tellurium, r²SCAN's split-off energies were typically 5% under the measured ones (in Carrier and Wei, arXiv:cond-mat/0403409), while its gaps are usually too narrow, and its spin splittings have had only one test against measurement (Sakano et al., arXiv:1205.3005)."}, "notes": ["The bands, and so the gap, were made self-consistent with spin–orbit coupling, with no atom moved.", "Coordinates of k are in the reciprocal axes of the conventional cell.", "The remaining notes are on the crystal's structure and ground state.", "The gap in r²SCAN is typically 20 to 30% too narrow, by our tests."], "caution": "The crystal's structure or ground state is in some doubt; see the notes after the results.", "structure": {"cell": {"a": 8.005, "b": 6.796, "c": 10.128}, "sites": [["Li", "4a", 0.06, 0.0436, 0], ["Li", "4a", 0.0888, 0.3458, 0.4585], ["Li", "4a", 0.2431, 0.3747, 0.1588], ["Sb", "4a", 0.2368, 0.3948, 0.7751], ["S", "4a", 0.0368, 0.1384, 0.2663], ["S", "4a", 0.1607, 0.696, 0.4583], ["S", "4a", 0.178, 0.7041, 0.0818]], "relaxed_in": "r²SCAN", "starting_structure": "a calculated one from the Materials Project"}, "values": {"r²SCAN_gap_without_the_coupling_eV": 2.69, "r²SCAN_gap_with_the_coupling_eV": 2.66, "valence_top_at": "near k = (0, 0, 0.38)", "conduction_bottom_at": "near k = (0, 0.26, 0.28)", "valence_spin_splitting_meV": 0, "conduction_spin_splitting_meV": 3}, "ground_state": {"method": "r²SCAN", "program": "dft", "energy_above_hull_meV_per_atom": 0, "magnetic_order": "none"}, "notes_on_the_results": {"notes": ["Without the coupling, neither edge is a threefold level that lies clear of the other bands, so no split-off energy is given.", "Spins at the valence edge: the band's two branches lie within 1 meV of each other. The edge lies 0.078 Å⁻¹ from the zone-boundary point k = (0, 0, 0.5), where time reversal makes them meet, and 26 meV higher than the band there. That is more than the splitting, so the edge has been moved by something else, and no linear coefficient describes it.", "Spins at the conduction edge: the band's two branches lie 3.2 meV apart. The edge is a valley away from the k-points at which time reversal makes them meet, so it has no linear coefficient. Of such points the band comes nearest to the edge at the zone-boundary point k = (0, 0.5, 0.5), 24 meV higher, near which its branches part by 2αk, with α of 0.37 eV Å along [0 0 1] and next to nothing across it.", "The remaining notes are on the crystal's structure and ground state.", "Learned potentials relaxed some other structures of this formula and put them higher, and DFT didn't calculate them, so one may still be lower."]}, "run_times": {"this_property": ["r²SCAN+SOC single point with band energies (28 atoms, 24 k-points, with a search for the band edges over many further k-points): 1.9 min on 16 vCPUs (AMD EPYC)."]}}